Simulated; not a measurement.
{"formula": "TlMn3(BO3)4", "space_group": "C2", "property": "band gap", "method": {"name": "HSE06, without phonons or spin–orbit coupling, but for the values that name the coupling", "program": "dft", "known_error": "In our tests on 44 magnetic insulators of 3d metals, HSE06 missed the measured gap, mostly an edge of absorption, by 0.7 eV on average, and was usually too wide."}, "notes": ["The least direct gap is taken within one spin.", "That is with the moments along c, and is only an estimate, since a magnet's band edges may be other states in the two methods.", "Coordinates of k are in the reciprocal axes of the conventional cell.", "The remaining notes are on the crystal's structure and ground state.", "r²SCAN+U can choose the wrong magnetic order, or give one to a crystal that really has none.", "With a U, an order of the d orbitals can distort a crystal far more than it really does."], "caution": "The crystal's structure or ground state is in some doubt; see the notes after the results.", "structure": {"cell": {"a": 7.264, "b": 9.325, "c": 6.415, "beta": 112.73}, "sites": [["Tl", "2a", 0, 0, 0], ["Mn", "2a", 0, 0.441, 0], ["Mn", "4c", 0.2226, 0.77, 0.5457], ["B", "2b", 0, 0.049, 0.5], ["B", "2b", 0, 0.4887, 0.5], ["B", "4c", 0.2227, 0.7261, 0.0518], ["O", "2b", 0, 0.6384, 0.5], ["O", "2b", 0, 0.9016, 0.5], ["O", "4c", 0.0853, 0.1173, 0.3703], ["O", "4c", 0.086, 0.4209, 0.3726], ["O", "4c", 0.1613, 0.8006, 0.1962], ["O", "4c", 0.197, 0.293, 0.0824], ["O", "4c", 0.2102, 0.5773, 0.0317]], "relaxed_in": "r²SCAN+U (U = 1.7 eV on Mn)", "starting_structure": "a calculated one from the Alexandria database"}, "values": {"band_gap_eV": 1.95, "gap_type": "between opposite spins", "valence_top_at": "zone-boundary point k = (0, 1, 0.5)", "conduction_bottom_at": "Γ", "least_direct_gap_eV": 2.34, "least_direct_gap_at": "Γ", "band_gap_with_spin_orbit_eV": 1.96, "sizes_of_the_largest_moments_within_atomic_spheres_μB": {"Mn": 3.34}}, "ground_state": {"method": "r²SCAN+U", "program": "dft", "energy_above_hull_meV_per_atom": 54, "band_gap_eV": 0.78, "band_gap_with_spin_orbit_eV": 0.8, "magnetic_order": "ferrimagnetic"}, "notes_on_the_results": {"notes": ["The valence top is in the majority spin, and the conduction bottom in the other.", "The gap with spin–orbit coupling is HSE06's, plus the 0.01 eV that the coupling adds to the gap in r²SCAN+U on this structure.", "The remaining notes are on the crystal's structure and ground state.", "The crystal's relaxation began in space group R32 with 20 atoms in the primitive cell, and didn't keep that symmetry.", "Against the structure on which the magnetic orders were first compared, the lowest one's relaxation strains the crystal by up to 5.9% and shifts atoms by up to 0.12 Å."]}, "run_times": {"this_property": ["HSE06 single point with band energies (20 atoms, 36 k-points, bands at 7 k-points, spin-polarised): 87 s on 16 vCPUs (AMD EPYC)."]}}